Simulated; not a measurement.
{"step": "Si2Cl6* → 2 SiCl3*", "face": "hexagonal MoSi₂(10-11)", "about": "Part of a network of reactions for the thermal atomic layer deposition of MoSi2 on itself. The slab was cut from the crystal at rev-vdW-DF2's lattice (a = 4.612, c = 6.600 Å), and is 6.8 Å thick, with its lowest 45% of atoms held and Si outermost. In rev-vdW-DF2 it had the lowest surface energy, by only 0.7%, of 24 endings of 6 low-index faces that aren't polar, each in its smallest cell, at chemical potentials midway between those of the film's equilibria with its two neighbouring solids. In rev-vdW-DF2's tests of this slab with Cl, CO and an adatom, a finer k-mesh than the energies' moved an energy of adsorption by up to 0.02 eV (1.5%), a wider cell (where the site was the same) by 0.02 eV (1.3%), and more held layers by 0.03 eV (2.0%), where the percentages are of those energies' mean size. The solid MoSi2 of a cycle's reactions is the usual form, against which this one's static energy is +0.028 eV an atom in rev-vdW-DF2. The film is taken to be this form of the crystal, though it may grow in another, or be amorphous.", "method": "Plane-wave PAW DFT in our DFT code. rev-vdW-DF2 made the structures and vibrations, from starts that learned potentials proposed, and r²SCAN+rVV10, optB88-vdW and RPBE are single points on those structures. optB88-vdW is close kin to rev-vdW-DF2, so their agreement shows little, and RPBE has no dispersion, so it binds large fragments too weakly. A star marks what is adsorbed. Each fragment is alone in its cell on a clean face, where a film that grows is crowded and rough. Energies are electronic, with no zero-point energy unless they say so. The slab is Mo18Si42, with its lowest 27 atoms held, in a cell of 1.07 nm² by 25 Å, with a dipole correction. Its k-mesh is 2×2 shifted for structures and 3×3 for energies, which are extrapolated from a Gaussian smearing of 0.2 eV. Each energy had a search for lower electronic states. rev-vdW-DF2's also tested for a magnet, and the other methods have spin only where it found one. Wavenumbers are with the slab held still, so by the reduced mass the stretch of a bond to one of its atoms is too low, by up to about half where that atom is much the lighter. Reactants and products are each at their lowest found, and apart, from runs that aren't among those timed here. For a metal complex that any cycle doses, a whole silane, H2, O2, O3 and N2O, that is only among the forms in which it lands from the gas. Free molecules and solids were relaxed in rev-vdW-DF2 too, in cells and meshes of their own, and each method has one cutoff for them and the slab. Atoms count as bonded within 1.22 times the sum of their covalent radii plus 0.1 Å, and hollows of different stacking aren't told apart.", "search": "The learned potential PET-MAD began 36 scans and 80 guesses with the bonds half made, and refined the lowest. Another learned potential climbed from 32 copies of the lowest tops. DFT tried 3 of the lowest paths, and a lower one may exist. Moves between sites and conformers are taken to be faster than the step. One calculator jumped between all these structures, which is the likely cause of any warning on its trajectory's energy.", "known_errors": ["Against 15 barriers of small molecules on Ru, Rh, Ir and NiAl, derived from measurements (three are those of functionals that match molecular beams, one of them RPBE), the mean absolute error was 0.41 eV (46% of the mean size) in rev-vdW-DF2, 0.50 (55%) in r²SCAN+rVV10, 0.35 (39%) in optB88-vdW and 0.16 (18%) in RPBE. On average rev-vdW-DF2 put the 7 from the gas 0.56 eV (77%) too low, the 5 splittings on the surface 0.29 eV (31%) too low and the 3 recombinations 0.28 eV (22%) too high. In rev-vdW-DF2, 29 differences between them of over 0.2 eV (0.87 on average) were 58% off, and 86% had the right sign. So rev-vdW-DF2 missed our pass mark (0.2 eV and 25%, with differences under 50% off and 85% right in sign). RPBE met it. Trends between faces are barely tested. No measured case had a halogen, a precursor or a large ligand, or was on Mo or a silicide.", "A random 162 steps were searched again on PET-MAD alone, about three times as hard and from another seed. In rev-vdW-DF2 its top was over 0.1 eV lower (about 14% of a typical barrier) in 24, and that much higher in 11. Only 10 of the lower ones were converged saddles that lead to the products, and those were at most 0.5 eV lower.", "As a test of the program alone, VASP made r²SCAN+rVV10 single points on the same structures for 1099 steps of smaller fragments without spin. Its barriers differed from our DFT code's by a mean 0.004 eV (0.6% of their mean size), and by at most 0.03."], "outcome": "On the lowest proposed path DFT couldn't converge this step's saddle, so the barrier is only an estimate, which may be too high or too low. The top is no stationary point: DFT relaxed it with its reacting coordinates held where PET-MAD's path was highest, and with springs on any other bond within the adsorbate that was about to part. Its distances from the slab were held too, as a first relaxation slid away from that point or was otherwise unsound. ", "reaction_energy_eV": {"rev-vdW-DF2": -0.83, "r²SCAN+rVV10": -0.82, "optB88-vdW": -0.78, "RPBE": -0.3, "range": "0.53 eV, 78% of their mean size (0.05 eV without RPBE)", "signs": "agree"}, "in_rev-vdW-DF2": {"apart": {"Si2Cl6*": "no bond to the slab", "SiCl3*": "Si to 1 Si"}, "at_the_top": {"bonds_to_the_slab_Å": {"Si2–Si(s)": [2.45], "Cl4–Si(s)": [2.18]}, "own_bonds_Å": {"Cl1–Si2": 2.09, "Si2–Cl3": 2.07, "Si2–Cl4": 2.58, "Si5–Cl6": 2.12, "Si5–Cl7": 2.11, "Si5–Cl8": 2.08}, "bader_charge_e": -0.83, "bader_charges_e": {"Cl1": -0.68, "Si2": 1.6, "Cl3": -0.71, "Cl4": -0.69, "Si5": 1.83, "Cl6": -0.74, "Cl7": -0.73, "Cl8": -0.71}, "work_function_eV": {"clean": 5.07, "with_it": 5.84}, "largest_move_of_a_slab_atom_Å": 0.21, "wavenumbers_cm-1": "146i 9i 5 22 34 46 59 62 67 99 106 113 129 152 167 171 214 219 292 396 467 477 513 525"}}, "notes": ["Si2Cl6* is taken as it lands from the gas, with no full bond from its Si to the slab. A form with one may be much lower, and may be the one in which it lands on another face.", "In RPBE the reactant lies above the free molecule at this structure, so that method's rates here mean little."], "run_times": ["a search for a fragment's poses with the learned potential PET-MAD (68 atoms): 346 s on 16 vCPUs (AMD EPYC).", "a search for a step's saddles with the learned potential PET-MAD (68 atoms): 2,762 s on 16 vCPUs (AMD EPYC).", "rev-vdW-DF2 search for a saddle and its ends in our DFT code, with the learned potential PET-MAD choosing the steps (68 atoms): 2,594 s on 16 vCPUs (AMD EPYC).", "rev-vdW-DF2 relaxation of a slab in our DFT code (60 atoms): 35 s on 16 vCPUs (Intel Xeon).", "rev-vdW-DF2 single point on a slab in our DFT code, with a search for lower electronic states, 3 runs (60 to 68 atoms): 21 to 472 s each on 16 vCPUs (AMD EPYC, Intel Xeon).", "r²SCAN+rVV10 single point on a slab in our DFT code, with a search for lower electronic states, 2 runs (60 to 68 atoms): 90 to 94 s each on 16 vCPUs (AMD EPYC, Intel Xeon).", "optB88-vdW single point on a slab in our DFT code, with a search for lower electronic states, 2 runs (60 to 68 atoms): 24 to 38 s each on 16 vCPUs (AMD EPYC, Intel Xeon).", "RPBE single point on a slab in our DFT code, with a search for lower electronic states, 2 runs (60 to 68 atoms): 33 to 48 s each on 16 vCPUs (Intel Xeon).", "searches for saddles and their ends with a learned potential, and not DFT (68 atoms): 29 s on one shared H100.", "rev-vdW-DF2 relaxation of a held top in our DFT code, with the learned potential PET-MAD choosing the steps (68 atoms): 56 s on 16 vCPUs (AMD EPYC).", "rev-vdW-DF2 force constants of an adsorbate by finite differences in our DFT code, 2 runs (68 atoms): 249 to 707 s each on 16 vCPUs (Intel Xeon)."]}